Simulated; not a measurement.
{"formula": "C24H16Cd2N14O6", "space_group": "P-1", "property": "electric field gradients and quadrupole couplings", "method": {"name": "r²SCAN+rVV10", "program": "dft", "known_error": "In our tests on 74 crystals, 83 quadrupole couplings of various elements lay typically 10% from the measured ones, and within 25% four times in five, though small ones can be far off."}, "notes": ["The gradients are for atoms at rest. Vzz is the tensor's principal value of largest size. A coupling is the size of eQVzz/h, for the isotope's tabulated quadrupole moment Q (Stone, IAEA, INDC(NDS)-0833, 2021). A site's number counts its element's sites in the structure's order.", "Our tests had no ²H, and no ¹⁴N in a molecule. Where water or a CH₃, NH₃ or NH₄ group turns, a measured coupling is an average, and can be far smaller.", "The remaining notes are on the crystal's structure and ground state.", "r²SCAN makes azides too stable beside N₂. So an azide can seem stable though the real one would release energy by giving off N₂.", "The gap in r²SCAN+rVV10 is typically 20 to 30% too narrow, by our tests."], "caution": "Some of these results are doubtful; see the notes after them.", "values": {"sites": {"Cd": {"Vzz_1e21_V_per_m2": 4.33, "asymmetry": 0.76}, "C1": {"Vzz_1e21_V_per_m2": 2.37, "asymmetry": 0.64}, "C2": {"Vzz_1e21_V_per_m2": 2.41, "asymmetry": 0.62}, "C3": {"Vzz_1e21_V_per_m2": 1.96, "asymmetry": 0.95}, "C4": {"Vzz_1e21_V_per_m2": 3.19, "asymmetry": 0.23}, "C5": {"Vzz_1e21_V_per_m2": 1.94, "asymmetry": 0.97}, "C6": {"Vzz_1e21_V_per_m2": 3.99, "asymmetry": 0.05}, "C7": {"Vzz_1e21_V_per_m2": 3.24, "asymmetry": 0.81}, "C8": {"Vzz_1e21_V_per_m2": 3.33, "asymmetry": 0.07}, "C9": {"Vzz_1e21_V_per_m2": 3.25, "asymmetry": 0.78}, "C10": {"Vzz_1e21_V_per_m2": 3.16, "asymmetry": 0.19}, "C11": {"Vzz_1e21_V_per_m2": 3.39, "asymmetry": 0.05}, "C12": {"Vzz_1e21_V_per_m2": 3.88, "asymmetry": 0.05}, "O1": {"Vzz_1e21_V_per_m2": 21.5, "asymmetry": 0.63, "isotope": "17O", "quadrupole_coupling_size_MHz": 13.3, "highest_NQR_line_MHz": 3.75}, "O2": {"Vzz_1e21_V_per_m2": 21.8, "asymmetry": 0.64, "isotope": "17O", "quadrupole_coupling_size_MHz": 13.5, "highest_NQR_line_MHz": 3.79}, "O3": {"Vzz_1e21_V_per_m2": -21.4, "asymmetry": 0.93, "isotope": "17O", "quadrupole_coupling_size_MHz": 13.2, "highest_NQR_line_MHz": 3.54}, "N1": {"Vzz_1e21_V_per_m2": -9.4, "asymmetry": 0.28, "Vzz_axis": "at 62° to its shortest bond (to C)", "isotope": "14N", "quadrupole_coupling_size_MHz": 4.64, "highest_NQR_line_MHz": 3.81}, "N2": {"Vzz_1e21_V_per_m2": -7.61, "asymmetry": 0.13, "Vzz_axis": "at 57° to its shortest bond (to C)", "isotope": "14N", "quadrupole_coupling_size_MHz": 3.76, "highest_NQR_line_MHz": 2.94}, "N3": {"Vzz_1e21_V_per_m2": -7.68, "asymmetry": 0.15, "Vzz_axis": "at 57° to its shortest bond (to C)", "isotope": "14N", "quadrupole_coupling_size_MHz": 3.8, "highest_NQR_line_MHz": 2.99}, "N4": {"Vzz_1e21_V_per_m2": 3.98, "asymmetry": 0.49, "Vzz_axis": "towards a neighbouring N", "isotope": "14N", "quadrupole_coupling_size_MHz": 1.97, "highest_NQR_line_MHz": 1.72}, "N5": {"Vzz_1e21_V_per_m2": 0.49, "asymmetry": 0.37, "Vzz_axis": "at 89° to its shortest bond (to O)", "isotope": "14N", "quadrupole_coupling_size_MHz": 0.244, "highest_NQR_line_MHz": 0.206}, "N6": {"Vzz_1e21_V_per_m2": -1.19, "asymmetry": 0.35, "Vzz_axis": "at 15° to its shortest bond (to N)", "isotope": "14N", "quadrupole_coupling_size_MHz": 0.59, "highest_NQR_line_MHz": 0.494}, "N7": {"Vzz_1e21_V_per_m2": 4.17, "asymmetry": 0.46, "Vzz_axis": "towards a neighbouring N", "isotope": "14N", "quadrupole_coupling_size_MHz": 2.06, "highest_NQR_line_MHz": 1.78}, "H1": {"Vzz_1e21_V_per_m2": 2.83, "asymmetry": 0.04, "isotope": "2H", "quadrupole_coupling_size_MHz": 0.195, "highest_NQR_line_MHz": 0.148}, "H2": {"Vzz_1e21_V_per_m2": 2.89, "asymmetry": 0.04, "isotope": "2H", "quadrupole_coupling_size_MHz": 0.199, "highest_NQR_line_MHz": 0.151}, "H3": {"Vzz_1e21_V_per_m2": 2.75, "asymmetry": 0.07, "isotope": "2H", "quadrupole_coupling_size_MHz": 0.19, "highest_NQR_line_MHz": 0.146}, "H4": {"Vzz_1e21_V_per_m2": 2.77, "asymmetry": 0.07, "isotope": "2H", "quadrupole_coupling_size_MHz": 0.192, "highest_NQR_line_MHz": 0.147}, "H5": {"Vzz_1e21_V_per_m2": 2.79, "asymmetry": 0.07, "isotope": "2H", "quadrupole_coupling_size_MHz": 0.193, "highest_NQR_line_MHz": 0.148}, "H6": {"Vzz_1e21_V_per_m2": 2.92, "asymmetry": 0.05, "isotope": "2H", "quadrupole_coupling_size_MHz": 0.202, "highest_NQR_line_MHz": 0.154}, "H7": {"Vzz_1e21_V_per_m2": 2.84, "asymmetry": 0.06, "isotope": "2H", "quadrupole_coupling_size_MHz": 0.196, "highest_NQR_line_MHz": 0.15}, "H8": {"Vzz_1e21_V_per_m2": 2.86, "asymmetry": 0.04, "isotope": "2H", "quadrupole_coupling_size_MHz": 0.198, "highest_NQR_line_MHz": 0.15}}}, "structure": {"cell": {"a": 6.23, "b": 10.578, "c": 11.121, "alpha": 107.81, "beta": 95.4, "gamma": 107.08}, "sites": [["Cd", "2i", 0.1877, 0.3174, 0.1973], ["C", "2i", 0.0496, 0.5623, 0.1315], ["C", "2i", 0.0888, 0.3969, 0.9468], ["C", "2i", 0.1243, 0.6232, 0.2738], ["C", "2i", 0.1541, 0.7628, 0.3445], ["C", "2i", 0.1967, 0.2875, 0.9031], ["C", "2i", 0.2255, 0.8116, 0.4771], ["C", "2i", 0.2455, 0.585, 0.4583], ["C", "2i", 0.2698, 0.7212, 0.5355], ["C", "2i", 0.2866, 0.1055, 0.9435], ["C", "2i", 0.2897, 0.2669, 0.793], ["C", "2i", 0.3736, 0.0739, 0.8316], ["C", "2i", 0.3755, 0.1567, 0.7561], ["O", "2i", 0.2015, 0.2735, 0.3938], ["O", "2i", 0.2156, 0.1025, 0.2299], ["O", "2i", 0.2086, 0.0783, 0.4174], ["N", "2i", 0.1298, 0.4603, 0.074], ["N", "2i", 0.1744, 0.537, 0.3306], ["N", "2i", 0.2013, 0.21, 0.9789], ["N", "2i", 0.2179, 0.7606, 0.8555], ["N", "2i", 0.2081, 0.1495, 0.3485], ["N", "2i", 0.3149, 0.6813, 0.8172], ["N", "2i", 0.4111, 0.6015, 0.778], ["H", "2i", 0.1282, 0.8348, 0.2984], ["H", "2i", 0.2452, 0.9195, 0.5325], ["H", "2i", 0.2829, 0.5116, 0.4998], ["H", "2i", 0.2833, 0.0446, 1.0065], ["H", "2i", 0.2933, 0.3348, 0.7369], ["H", "2i", 0.3241, 0.7553, 0.6387], ["H", "2i", 0.4401, 0.9876, 0.8067], ["H", "2i", 0.4418, 0.1368, 0.6684]], "relaxed_in": "r²SCAN+rVV10", "starting_structure": "a measured one from the Crystallography Open Database"}, "ground_state": {"method": "r²SCAN+rVV10", "program": "dft", "energy_above_hull_meV_per_atom": 384, "magnetic_order": "none"}, "notes_on_the_results": {"notes": ["By Löwdin's projections, N1's p orbital along the axis of Vzz holds 1.61 electrons, and the two across it 1.15 each on average; N2's p orbital along the axis of Vzz holds 1.60 electrons, and the two across it 1.18 each on average; N3's p orbital along the axis of Vzz holds 1.59 electrons, and the two across it 1.18 each on average. These counts move charge from anions to cations, so they compare only between sites with like neighbours, and to about 0.03 electron. In our tests such counts followed large changes of a gradient, but not always those of about 10%.", "Where the asymmetry is near 1, Vzz's sign and axis say little.", "The remaining notes are on the crystal's structure and ground state.", "Its volume ends 6% smaller than in the measured structure from which it began. The calculation leaves out thermal and zero-point expansion."]}, "run_times": {"this_property": ["r²SCAN+rVV10 single point with electric field gradients (62 atoms, 72 k-points): 36 s on 16 vCPUs (AMD EPYC).", "r²SCAN+rVV10 single point (62 atoms, 72 k-points): 64 s on 16 vCPUs (AMD EPYC).", "Together these used 27 vCPU-minutes."]}}